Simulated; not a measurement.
{"formula": "NaHgCrCl6", "space_group": "P-31c", "property": "magnetic ground state among collinear orders", "method": {"name": "r²SCAN+U+rVV10 (U = 1 eV on Cr)", "program": "dft", "known_error": "On oxides and halides with a U in our tests, it told rightly whether a magnet has a net moment or is an antiferromagnet in 158 of 184, missed measured ordered moments by 0.3 μB on average, and gave an order to 10 of 11 that really have none. Its competing phases and elements may have used any of our builds. Put on one zero, their energies agreed within 0.13 meV per atom in nine of ten, but about one magnetic run in fifty ended in another state."}, "notes": ["The moments are spins alone, and a site's is that within a sphere whose radius is about 0.4 of its atom's shortest bond.", "The values with spin–orbit coupling rest on a further run, with no atom moved and the spins started along c. All the others leave it out.", "In our tests on five chlorides and bromides, the gap in r²SCAN with a U was up to 1.5 eV too narrow."], "caution": "Some of these results are doubtful; see the notes after them.", "structure": {"cell": {"a": 6.5, "c": 11.697}, "sites": [["Na", "2b", 0, 0, 0], ["Hg", "2c", "1/3", "2/3", 0.25], ["Cr", "2d", "2/3", "1/3", 0.25], ["Cl", "12i", 0.0363, 0.3749, 0.6318]], "relaxed_in": "r²SCAN+U+rVV10 (U = 1 eV on Cr)", "starting_structure": "a calculated one from the Alexandria database"}, "values": {"magnetic_order": "antiferromagnetic", "kind_of_order_is_decided_in_this_method": true, "net_moment_μB_per_formula_unit": 0.0, "site_moments_μB": {"Cr": [2.74, -2.74]}, "with_spin_orbit": {"sizes_of_spin_moments_μB": {"Cr": 2.74}}, "without_it_on_the_same_k_points": {"sizes_of_spin_moments_μB": {"Cr": 2.74}}, "list_of_orders": [{"order": "the ground state's order (spins opposed in 2/3 of the Cr–Cr pairs at 6.50 Å and 1/3 at 6.95 Å)", "energy_meV_per_magnetic_atom": -2.1}, {"order": "spins opposed in 2/3 of the Cr–Cr pairs at 6.50 Å and half at 6.95 Å", "energy_meV_per_magnetic_atom": -2.0}, {"order": "spins opposed in 2/3 of the Cr–Cr pairs at 6.50 Å and 2/3 at 6.95 Å", "energy_meV_per_magnetic_atom": -1.9}, {"order": "parallel spins", "energy_meV_per_magnetic_atom": 0}]}, "ground_state": {"method": "r²SCAN+U+rVV10", "program": "dft", "energy_above_hull_meV_per_atom": 26}, "notes_on_the_results": {"notes": ["By their coarse meshes of k-points, the list's energies can be several meV off.", "Spins are opposed in 2/3 of the Cr–Cr pairs at 6.50 Å and in 1/3 at 6.95 Å. The spins form (100) layers 1.9 to 3.8 Å apart, two up and two down. With its spins parallel, the net moment is 3.00 μB per formula unit, which counts the spin outside the spheres too.", "This is the lowest state found from seven collinear starts. The list's distances and energies, per Cr, are from rougher runs with fewer k-points, on the structure relaxed from parallel spins. With the full k-points, and relaxed only where that promised a gain, this state lies 2.1 meV per Cr below parallel spins. Relaxing this order promised next to no gain, so its structure is the one to which the parallel start relaxed. The list leaves out further states, from +0.4 up."]}}